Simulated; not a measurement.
{"formula": "Ba2InSbSe5", "space_group": "Cmc2_1", "property": "Seebeck coefficient against doping and temperature", "of": {"carriers": "holes"}, "method": {"name": "Boltzmann equation at a constant relaxation time, on HSE06's bands with spin–orbit coupling, as our own script fitted them to its levels and r²SCAN's", "program": "The DFT code and BoltzTraP2 26.3.1", "known_error": "In our only tests with gaps over 1 eV in r²SCAN, on three oxides and TiCoSb, whose gaps reach 2.2 eV, it fell short of all 14 measured coefficients, typically by a third. Our checks add no k-points between the lines that a note describes, so a value can occasionally be off by several times what they show, above all where many bands cross near an edge, as in a supercell."}, "notes": ["Each mass is that of one parabolic band with as many holes and the same conductivity or Seebeck coefficient.", "The values without an axis are for grains of all orientations side by side.", "While one sign of carrier conducts, the coefficient depends on how the relaxation time changes with energy, and not on its length. The second set of values has scattering in proportion to the density of states, which in doped crystals missed measurements by more, nearly always falling short, and sometimes had the wrong sign.", "The highest power factor is sought among the dopings of 10¹⁷ to 10²¹ per cm³ that give the coefficient the carriers' own sign, and leave the Fermi level within 0.5 eV of the gap.", "Doping only moves the Fermi level in the static crystal's bands, which is crude at 10²¹ per cm³. Phonon drag and polarons are left out, and whether the crystal can be so doped or so heated isn't calculated.", "The remaining notes are on the crystal's structure and ground state.", "Without spin–orbit coupling, a narrow gap in r²SCAN+rVV10 of a compound of Sb, Te, Hg or Tl can be too wide as well as too narrow."], "values": {"net_doping_per_cm3": [1e+18, 1e+19, 1e+20, 1e+21], "seebeck_coefficient_microvolt_per_K": {"300 K": [515, 321, 148, 25], "600 K": [607, 409, 217, 51], "900 K": [650, 452, 256, 75]}, "seebeck_coefficient_with_scattering_by_density_of_states_microvolt_per_K": {"300 K": [435, 244, 96, 5], "600 K": [547, 351, 169, 16], "900 K": [600, 403, 211, 33]}, "seebeck_coefficient_by_axis_microvolt_per_K": {"a": {"300 K": [519, 324, 150, 25], "600 K": [609, 411, 218, 49], "900 K": [650, 452, 255, 69]}, "b": {"300 K": [471, 276, 99, 30], "600 K": [559, 361, 173, 66], "900 K": [620, 423, 232, 101]}, "c": {"300 K": [520, 326, 152, 25], "600 K": [611, 413, 221, 53], "900 K": [655, 456, 260, 81]}}, "conductivity_over_relaxation_time_1e18_per_ohm_m_s": {"300 K": [0.045, 0.45, 4.3, 30], "600 K": [0.04, 0.39, 3.8, 27], "900 K": [0.034, 0.34, 3.3, 24]}, "conductivity_over_relaxation_time_by_axis_1e18_per_ohm_m_s": {"a": {"300 K": [0.072, 0.72, 7.0, 49], "600 K": [0.065, 0.65, 6.3, 45], "900 K": [0.057, 0.57, 5.5, 39]}, "b": {"300 K": [0.011, 0.11, 0.78, 2.7], "600 K": [0.0067, 0.065, 0.55, 2.7], "900 K": [0.0048, 0.047, 0.43, 2.7]}, "c": {"300 K": [0.051, 0.51, 5.0, 37], "600 K": [0.047, 0.47, 4.6, 34], "900 K": [0.042, 0.41, 4.0, 30]}}, "undoped_seebeck_coefficient_microvolt_per_K": {"900 K": -230}, "undoped_seebeck_coefficient_with_scattering_by_density_of_states_microvolt_per_K": {"900 K": -577}, "undoped_seebeck_coefficient_by_axis_microvolt_per_K": {"a": {"900 K": -416}, "b": {"900 K": -289}, "c": {"900 K": 337}}, "undoped_conductivity_over_relaxation_time_1e18_per_ohm_m_s": {"900 K": 0.00086}, "undoped_conductivity_over_relaxation_time_by_axis_1e18_per_ohm_m_s": {"a": {"900 K": 0.0018}, "b": {"900 K": 0.00014}, "c": {"900 K": 0.00062}}, "undoped_carriers_of_each_sign_per_cm3": {"900 K": 9500000000000000.0}, "fermi_level_below_the_valence_band_top_eV": {"300 K": [-0.08, -0.02, 0.06, 0.27], "600 K": [-0.23, -0.11, 0.02, 0.26], "900 K": [-0.4, -0.22, -0.04, 0.24]}, "conductivity_mass_in_electron_masses": {"300 K": [0.63, 0.63, 0.66, 0.95], "600 K": [0.71, 0.71, 0.74, 1.0], "900 K": [0.82, 0.82, 0.85, 1.2]}, "seebeck_mass_in_electron_masses": {"300 K": [1.2, 1.2, 1.3, 0.84], "600 K": [1.2, 1.2, 1.2, 0.86], "900 K": [1.1, 1.1, 1.1, 0.87]}, "highest_power_factor_over_relaxation_time_1e10_W_per_m_K2_s": {"300 K": 9.3, "600 K": 19, "900 K": 26}, "doping_at_that_power_factor_per_cm3": {"300 K": 1e+20, "600 K": 2e+20, "900 K": 3e+20}, "seebeck_coefficient_at_that_power_factor_microvolt_per_K": {"300 K": 138, "600 K": 166, "900 K": 177}, "gap_of_these_bands_eV": 1.45}, "structure": {"cell": {"a": 4.304, "b": 19.022, "c": 13.157}, "sites": [["Ba", "4a", 0, 0.1134, 0], ["Ba", "4a", 0, 0.1297, 0.3788], ["In", "4a", 0, 0.4393, 0.2418], ["Sb", "4a", 0, 0.218, 0.6658], ["Se", "4a", 0, 0.0439, 0.6306], ["Se", "4a", 0, 0.2836, 0.0252], ["Se", "4a", 0, 0.3104, 0.3213], ["Se", "4a", 0, 0.3545, 0.687], ["Se", "4a", 0, 0.4963, 0.9121]], "relaxed_in": "r²SCAN+rVV10", "starting_structure": "a measured one from the Crystallography Open Database"}, "ground_state": {"method": "r²SCAN+rVV10", "program": "dft", "energy_above_hull_meV_per_atom": 0, "magnetic_order": "none"}, "notes_on_the_results": {"notes": ["The bands are r²SCAN's, corrected by a fit to HSE06's own levels at 36 k-points. Near the edges the fit misses a point that is left out of it by about 2 meV, on average.", "The bands have a gap of 1.45 eV, against a gap of 1.12 eV in r²SCAN with spin–orbit coupling.", "The sums count the calculated bands' states within 1.2 eV of the band edges, with BoltzTraP2's limit on the Fermi function's argument (fd._FD_XMAX) set to 60. For the second set, our script finds the mean squared velocity at each energy in bins of 0.005 meV, on up to eight randomly shifted k-meshes.", "BoltzTraP2 interpolated the bands from 979 k-points that symmetry leaves distinct, and misses further points near the edges by about 1 meV. The crystal's lattice planes lie up to 13.2 Å apart, so each k-point near a band edge was put on a line of 16 across the zone, at right angles to those planes. As a check, the sums were repeated with lines of half as many, and with a Fourier series that is smoother from one line to the next, each time with other random shifts. That changes the given tables of Seebeck coefficients and conductivities by 2% or less, with a coefficient's size taken as at least 86 μV/K and at most 500.", "The undoped values hang on the gap, and the coefficient above all on the assumption that electrons and holes have the same relaxation time. At 900 K they hold only for a perfect crystal, since a real one's defects can outnumber so few carriers. At 300 and 600 K so few carriers cross the gap that they aren't given."]}, "run_times": {"this_property": ["r²SCAN single point, 2 runs (18 atoms): 50 s (20 k-points) and 2.4 min (80 k-points) on 4 vCPUs (Intel Xeon).", "r²SCAN single point with band energies, 2 runs (18 atoms, 20 k-points): 12 s (bands at 21 k-points) and 18 s (bands at 49 k-points) on 16 vCPUs (AMD EPYC).", "r²SCAN single point with band energies (18 atoms, 20 k-points, bands at 17 k-points): 2.0 min on 4 vCPUs (Intel Xeon).", "r²SCAN+SOC single point with band energies, 10 runs (18 atoms, 20 k-points): from 27 s (bands at 4 k-points) to 1.8 min (bands at 46 k-points) on 16 vCPUs (AMD EPYC), summing to 12 min.", "Gaussian-process model of a hybrid's correction to the bands, 3 runs: 2 s each on 4 vCPUs (Intel Xeon), summing to 6 s.", "HSE06+SOC single point with band energies, 5 runs (18 atoms, 10 k-points, bands at 6 k-points, light settings): 2.4 to 3.4 min each on 32 vCPUs (AMD EPYC), summing to 14 min.", "r²SCAN+SOC single point with band energies, 12 runs (18 atoms, 20 k-points): from 1.9 min (bands at 60 k-points) to 6.7 min (bands at 59 k-points) on 16 vCPUs (Intel Xeon), summing to 53 min.", "BoltzTraP2, band interpolation and Boltzmann transport, 3 runs (18 atoms, 22 bands): from 24 s to 32 s (both of those: 979 irreducible k-points) on 4 vCPUs (AMD EPYC), summing to 85 s.", "Together these used 25 vCPU-hours."]}}